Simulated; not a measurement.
{"subject": "A step of wet etching: the Si–N bond of SiF₃–N(SiH₃)₂, attacked in water by H₃O⁺ (hydrolysis), with no further water molecules", "context": "The cluster is a free molecule that stands for one site of silicon nitride, with no lattice to hold it. The etchant is met in acid baths. Clusters and etchants are crossed systematically, so this needn't be a workable etch, and one step's rate isn't a film's etch rate.", "cluster_smiles": "F[Si:1](F)(F)[N:2]([SiH3])[SiH3]", "etchant_smiles": "[OH3+:3]", "numbered_atoms": "1 is the centre, 2 leaves it, and 3 or an atom like it attacks. Protons on N, O, S and halogens are free to move, so the names are of the starting forms.", "total_charge": 1, "method": {"search": "A learned potential (OrbMol-v2), with a correction for the solvent that we fitted to DFT, searched at random for the complexes, intermediates and saddles, with protons passing directly or by way of the other molecules. It kept only paths on which the named etchant breaks the named bond, though a water may bind the centre too, and which leave the cluster's other bonds whole. So an attack by another of the molecules, on another bond or on a capping group may be faster. Most of that search ran on a quicker network that we taught to copy the potential, which then refined the lowest. All structures are closed shells, so no path by way of radicals, or of the solid's own electrons and holes, was searched.", "structures_and_vibrations": "B3LYP-D4 in PySCF, in a C-PCM continuum of water with SMD's radii (but at least 2 Å for metals), then converged the lowest candidates, followed each saddle downhill to both its ends by relaxations in short steps, and gave the vibrations, by differences of its forces. Its basis is def2-SVP on H to F, and def2-TZVP on heavier atoms without the main groups' f functions, with diffuse functions on N, chalcogens and halogens. Every structure, vibration and energy here is from DFT or beyond. ", "energies": "Final energies are single points by PySCF, in the def2-TZVPD basis with density fitting, in SMD's continuum of water at 25 °C, with SMD18's radii for Br and I and at least 2 Å for each metal. Elements past Kr have def2's scalar-relativistic core potentials, and there is no other relativity, no spin–orbit coupling and no counterpoise correction. The second continuum is C-PCM, with 1.2 times the van der Waals radii (1.32 Å for H, and at least 2.4 Å for metals) and no surface tensions. The values in a vacuum are on the same structures. There most ions with two or more negative charges don't bind their last electrons, which only the basis holds in. CCSD(T) is a composite estimate of its basis limit in a vacuum, with ωB97M-V's solvation energy added: Hartree–Fock in quadruple zeta, MP2's correlation extrapolated from triple and quadruple zeta (both by PySCF), and Psi4's DLPNO-CCSD(T) less its local MP2 in triple zeta, with its normal cut-offs, but for a tight one on pairs and looser ones on triples. The bases are jun-cc-pV(n+d)Z for H, B to F and Al to Cl, cc-pwCVnZ for the d block, and aug-cc-pwCVnZ less its highest diffuse shell for the heavier p block, with core potentials from Cu on. The d block's outer cores and the heavier p block's d shells are correlated, and other cores are frozen. On 14 small reactions of ours, the local approximation was 0.014 eV (0.6% of their mean size) from canonical CCSD(T) on average, and at most 0.04 eV (3%), and bound every complex a little too weakly.", "charges_and_bond_orders": "Charges, Wiberg's bond orders (both in intrinsic atomic orbitals) and frontier levels are ωB97M-V's in SMD. Atoms are numbered by their lines in that point's own structure, and angles are in degrees.", "free_energies": "A free energy adds to each method's energy the zero-point and thermal terms of a rigid rotor and harmonic oscillator, with Grimme's free-rotor entropy for soft modes, at 1 mol/L. Each state is the lowest arrangement that was found for it, with no symmetry number or entropy of conformers, so values are for one bond. Changes of conformer and of hydrogen bonds, the moves of protons away from an intermediate's centre or within the reactants' and products' complexes, and a metal's uptake of water are all taken to be fast.", "barriers_and_rates": "The barrier is the largest rise in free energy along the path, from the separate reactants, their complex, or any intermediate that is reached before that rise's top. B3LYP-D4, with estimated thermal terms, judges which minima off the path are so reached. But where such a minimum seemed deep enough to raise the barrier, and its way in lay within about 30 kJ/mol of that top, ωB97M-V at 25 °C settles it for all methods. Every method's barrier is along the path that is lowest by ωB97M-V, which needn't be its own lowest. Rates are Eyring's, with no tunnelling or recrossing. The continuum is that of pure water at 25 °C at every temperature, which is a rough stand-in for a hot or concentrated bath, and its own entropy is counted in the energy. Bringing molecules together costs a gas's entropy here, so a barrier from the separate reactants probably grows too fast with temperature, by roughly 15 kJ/mol in 100 K, and these rates give no reliable activation energy."}, "known_errors": "These calculations missed their check against measurements, in every method. On 31 measured rates of molecules in water, ωB97M-V's barriers are 13 kJ/mol (17%) off on average, which is over a hundredfold in rate. It orders 49 of 53 clearly different pairs of molecules' rates rightly, but its differences are about as far off as the measured ones are large. Against 19 etch rates of Si, Ge and their compounds, each taken as one site's barrier, it's 27 kJ/mol (30%) off, and orders only 16 of 21 clear pairs rightly, so it doesn't predict selectivities. Its 22 activation energies are 30 kJ/mol (51%) too low on average. No molecule tested an oxidation, fluoride's attack on Si, or any bond of Si or Ge but Si–O, and nothing tested HfO₂, ZrO₂, a low-k film or any III–V compound but AlN. For Si–N bonds, ωB97M-V's barriers are 38 kJ/mol (40%) too low on average against six etch rates of silicon nitride, and they wrongly make it faster than silica in dilute HF. The continuum alone hydrates a small ion too weakly, so with few waters the separate reactants lie too high, by tens of kJ/mol where there are none, and the levels above them are too low. The barrier can still be much higher, with so little water to carry a proton or hydrate the group that leaves. Water's own path also runs in such a bath, so a barrier above water's doesn't mean that this etchant slows the step. In our own tests, three new searches in place of the one, with an earlier and less thorough way of following them up, moved 102 barriers by 4 kJ/mol (6%) on average, 13 of them by over 10, and by at most 26. Converging and vibrating the structures again in a triple-zeta basis on every atom moved 21 smaller cases' barriers by 1.2 kJ/mol (1.4%) on average, and by at most 4. The forces leave out the grid's response. Adding it, on a finer grid, moved 34 structures' free energies by 0.3 kJ/mol on average (0.4% of a typical barrier), and by at most 3.", "separate_reactants": {"about": "The zero of every level is the cluster alone at 1 mol/L, and the etchant together with its waters at 1 mol/L, each in the continuum.", "cluster": {"centre": "Si2", "centre's_charge": 2.08, "centre's_neighbours": [{"atoms": "Si2–N5", "group": "N(Si)(Si), which leaves", "length_ang": 1.675, "bond_order": 0.83, "charge": -1.36, "hydrogen_bonds_accepted": 0}, {"atoms": "Si2–F1", "group": "F", "length_ang": 1.591, "bond_order": 0.66, "charge": -0.56, "hydrogen_bonds_accepted": 0, "angle_from_the_leaving_atom": 114}, {"atoms": "Si2–F3", "group": "F", "length_ang": 1.592, "bond_order": 0.65, "charge": -0.56, "hydrogen_bonds_accepted": 0, "angle_from_the_leaving_atom": 110}, {"atoms": "Si2–F4", "group": "F", "length_ang": 1.592, "bond_order": 0.66, "charge": -0.56, "hydrogen_bonds_accepted": 0, "angle_from_the_leaving_atom": 114}], "highest_filled_eV": -10.519, "lowest_empty_eV": 0.73}, "etchant_with_its_waters": {"molecules": "H₃O⁺", "highest_filled_eV": -15.674}}, "mechanism": "associative: the centre takes a new group, and the bond breaks afterwards", "lowest_path_found": [{"point": "the reactants' complex", "molecules": "Si₃H₆NF₃ + H₃O⁺", "free_energy_at_25_C_kJ_per_mol": {"ωB97M-V": 31.0, "PBE0-D3(BJ)": 27.5, "r²SCAN-D4": 30.2, "LC-ωPBE-D3(BJ)": 30.1, "CCSD(T)": 32.3, "ωB97M-V in C-PCM": 32.3}, "energy_without_thermal_terms_by_ωB97M-V_kJ_per_mol": -7.4, "centre": "Si2", "centre's_charge": 2.08, "centre's_neighbours": [{"atoms": "Si2–N5", "group": "N(Si)(Si), which leaves", "length_ang": 1.671, "bond_order": 0.85, "charge": -1.35, "hydrogen_bonds_accepted": 0}, {"atoms": "Si2–F1", "group": "F", "length_ang": 1.609, "bond_order": 0.62, "charge": -0.55, "hydrogen_bonds_accepted": 1, "angle_from_the_leaving_atom": 113}, {"atoms": "Si2–F3", "group": "F", "length_ang": 1.587, "bond_order": 0.67, "charge": -0.56, "hydrogen_bonds_accepted": 0, "angle_from_the_leaving_atom": 115}, {"atoms": "Si2–F4", "group": "F", "length_ang": 1.587, "bond_order": 0.66, "charge": -0.56, "hydrogen_bonds_accepted": 0, "angle_from_the_leaving_atom": 111}]}, {"point": "saddle 1", "what": "Between the two ends of its descents, Si2–O8 forms.", "unstable_mode_per_cm": "84i", "that_mode_mostly_changes": ["Si2–O8"], "free_energy_at_25_C_kJ_per_mol": {"ωB97M-V": 51.2, "PBE0-D3(BJ)": 49.0, "r²SCAN-D4": 51.0, "LC-ωPBE-D3(BJ)": 50.3, "CCSD(T)": 52.7, "ωB97M-V in C-PCM": 27.1}, "energy_without_thermal_terms_by_ωB97M-V_kJ_per_mol": 14.6, "centre": "Si2", "centre's_charge": 2.1, "centre's_neighbours": [{"atoms": "Si2–N5", "group": "NH(Si)(Si), which leaves", "length_ang": 1.77, "bond_order": 0.65, "charge": -1.13, "hydrogen_bonds_accepted": 0}, {"atoms": "Si2–F1", "group": "F", "length_ang": 1.572, "bond_order": 0.69, "charge": -0.54, "hydrogen_bonds_accepted": 0, "angle_from_the_leaving_atom": 111}, {"atoms": "Si2–F3", "group": "F", "length_ang": 1.569, "bond_order": 0.7, "charge": -0.54, "hydrogen_bonds_accepted": 0, "angle_from_the_leaving_atom": 113}, {"atoms": "Si2–F4", "group": "F", "length_ang": 1.58, "bond_order": 0.67, "charge": -0.55, "hydrogen_bonds_accepted": 0, "angle_from_the_leaving_atom": 105}, {"atoms": "Si2–O8", "group": "OH₂", "length_ang": 2.799, "bond_order": 0.07, "charge": -0.76, "hydrogen_bonds_accepted": 1, "angle_from_the_leaving_atom": 68}]}, {"point": "intermediate 1", "what": "an adduct", "molecules": "Si₃H₉NOF₃⁺", "free_energy_at_25_C_kJ_per_mol": {"ωB97M-V": 17.9, "PBE0-D3(BJ)": 18.4, "r²SCAN-D4": 16.6, "LC-ωPBE-D3(BJ)": 15.2, "CCSD(T)": 21.6, "ωB97M-V in C-PCM": 2.0}, "energy_without_thermal_terms_by_ωB97M-V_kJ_per_mol": -33.5, "centre": "Si2", "centre's_charge": 2.04, "centre's_neighbours": [{"atoms": "Si2–N5", "group": "NH(Si)(Si), which leaves", "length_ang": 1.89, "bond_order": 0.53, "charge": -1.09, "hydrogen_bonds_accepted": 0}, {"atoms": "Si2–F1", "group": "F", "length_ang": 1.603, "bond_order": 0.63, "charge": -0.56, "hydrogen_bonds_accepted": 0, "angle_from_the_leaving_atom": 93}, {"atoms": "Si2–F3", "group": "F", "length_ang": 1.6, "bond_order": 0.64, "charge": -0.57, "hydrogen_bonds_accepted": 0, "angle_from_the_leaving_atom": 92}, {"atoms": "Si2–F4", "group": "F", "length_ang": 1.603, "bond_order": 0.62, "charge": -0.57, "hydrogen_bonds_accepted": 0, "angle_from_the_leaving_atom": 92}, {"atoms": "Si2–O8", "group": "OH₂", "length_ang": 1.866, "bond_order": 0.43, "charge": -0.66, "hydrogen_bonds_accepted": 0, "angle_from_the_leaving_atom": 176}]}, {"point": "saddle 2", "what": "Between the two ends of its descents, Si2–N5 breaks and H17 moves from O8 to N5.", "unstable_mode_per_cm": "124i", "that_mode_mostly_changes": ["N5–H17", "Si2–N5"], "free_energy_at_25_C_kJ_per_mol": {"ωB97M-V": 93.8, "PBE0-D3(BJ)": 95.1, "r²SCAN-D4": 90.0, "LC-ωPBE-D3(BJ)": 98.0, "CCSD(T)": 96.0, "ωB97M-V in C-PCM": 85.5}, "energy_without_thermal_terms_by_ωB97M-V_kJ_per_mol": 53.7, "centre": "Si2", "centre's_charge": 2.19, "centre's_neighbours": [{"atoms": "Si2–N5", "group": "NH(Si)(Si), which leaves", "length_ang": 3.076, "bond_order": 0.06, "charge": -1.18, "hydrogen_bonds_accepted": 0}, {"atoms": "Si2–F1", "group": "F", "length_ang": 1.566, "bond_order": 0.7, "charge": -0.54, "hydrogen_bonds_accepted": 0, "angle_from_the_leaving_atom": 170}, {"atoms": "Si2–F3", "group": "F", "length_ang": 1.56, "bond_order": 0.71, "charge": -0.53, "hydrogen_bonds_accepted": 0, "angle_from_the_leaving_atom": 74}, {"atoms": "Si2–F4", "group": "F", "length_ang": 1.56, "bond_order": 0.71, "charge": -0.53, "hydrogen_bonds_accepted": 0, "angle_from_the_leaving_atom": 77}, {"atoms": "Si2–O8", "group": "OH₂", "length_ang": 1.69, "bond_order": 0.57, "charge": -0.66, "hydrogen_bonds_accepted": 0, "angle_from_the_leaving_atom": 69}], "other_changing_bonds": [{"atoms": "N5–H17", "length_ang": 2.321, "bond_order": 0}]}, {"point": "the products' complex", "molecules": "SiHOF₃ + Si₂H₈N⁺", "free_energy_at_25_C_kJ_per_mol": {"ωB97M-V": -43.2, "PBE0-D3(BJ)": -47.1, "r²SCAN-D4": -45.6, "LC-ωPBE-D3(BJ)": -45.3, "CCSD(T)": -45.4, "ωB97M-V in C-PCM": -67.4}, "energy_without_thermal_terms_by_ωB97M-V_kJ_per_mol": -81.4, "centre": "Si2", "centre's_charge": 2.16, "centre's_neighbours": [{"atoms": "Si2–N5", "group": "NH₂(Si)(Si), which leaves", "length_ang": 4.083, "bond_order": 0, "charge": -0.93, "hydrogen_bonds_accepted": 0}, {"atoms": "Si2–F1", "group": "F", "length_ang": 1.58, "bond_order": 0.67, "charge": -0.56, "hydrogen_bonds_accepted": 0}, {"atoms": "Si2–F3", "group": "F", "length_ang": 1.582, "bond_order": 0.67, "charge": -0.56, "hydrogen_bonds_accepted": 0}, {"atoms": "Si2–F4", "group": "F", "length_ang": 1.583, "bond_order": 0.67, "charge": -0.56, "hydrogen_bonds_accepted": 0}, {"atoms": "Si2–O8", "group": "OH", "length_ang": 1.6, "bond_order": 0.79, "charge": -0.89, "hydrogen_bonds_accepted": 1}], "imaginary_modes_counted_as_real_per_cm": ["39i"]}], "barrier": {"at_25_C_kJ_per_mol": {"ωB97M-V": 93.8, "PBE0-D3(BJ)": 95.1, "r²SCAN-D4": 90.0, "LC-ωPBE-D3(BJ)": 98.0, "CCSD(T)": 96.0, "ωB97M-V in C-PCM": 85.5}, "range_over_the_methods_kJ_per_mol": 12.5, "that_range_as_percent_of_ωB97M-V's_barrier": 13, "by_ωB97M-V_it_runs": "from the separate reactants to saddle 2", "its_parts_by_ωB97M-V_kJ_per_mol": {"energy_in_a_vacuum": -37.2, "the_continuum": 90.9, "zero_point_energy": 2.8, "thermal_enthalpy": -1.6, "minus_T_times_entropy": 39.0}, "the_same_rise_by_the_structures'_B3LYP-D4_kJ_per_mol": 110.2}, "rates": [{"celsius": 25, "barrier_by_ωB97M-V_kJ_per_mol": 93.8, "log10_of_the_rate_per_second_with_1_mol_per_L_of_etchant": {"ωB97M-V": -3.6, "PBE0-D3(BJ)": -3.9, "r²SCAN-D4": -3.0, "LC-ωPBE-D3(BJ)": -4.4, "CCSD(T)": -4.0, "ωB97M-V in C-PCM": -2.2}, "log10_of_the_dilute_rate_constant_from_the_separate_reactants_by_ωB97M-V_L_per_mol_s": -3.6}, {"celsius": 80, "barrier_by_ωB97M-V_kJ_per_mol": 101.1, "log10_of_the_rate_per_second_with_1_mol_per_L_of_etchant": {"ωB97M-V": -2.1, "PBE0-D3(BJ)": -2.3, "r²SCAN-D4": -1.5, "LC-ωPBE-D3(BJ)": -2.7, "CCSD(T)": -2.4, "ωB97M-V in C-PCM": -0.8}}, {"celsius": 160, "barrier_by_ωB97M-V_kJ_per_mol": 111.5, "log10_of_the_rate_per_second_with_1_mol_per_L_of_etchant": {"ωB97M-V": -0.5, "PBE0-D3(BJ)": -0.6, "r²SCAN-D4": 0.0, "LC-ωPBE-D3(BJ)": -1.0, "CCSD(T)": -0.8, "ωB97M-V in C-PCM": 0.5}}], "net_reaction": {"about": "That bond's reaction with the neutral reagent, between separate molecules in the continuum with no explicit water, each at 1 mol/L but for water, which is pure. Against eight measured equilibria, ωB97M-V's net reactions are 28 kJ/mol (109%) too favourable for the four in which HF replaces a borate's OH, and 6 (47%) off on average for the rest.", "smiles": "F[Si](F)(F)N([SiH3])[SiH3] + O >> O[Si](F)(F)F + [SiH3]N[SiH3]", "free_energy_at_25_C_kJ_per_mol": {"ωB97M-V": -38.2, "PBE0-D3(BJ)": -36.5, "r²SCAN-D4": -42.2, "LC-ωPBE-D3(BJ)": -33.6, "CCSD(T)": -39.1, "ωB97M-V in C-PCM": -42.2}, "energy_without_thermal_terms_by_ωB97M-V_kJ_per_mol": -18.8}, "starts_in_the_search": 12345, "series": ["Si–N(SiH₃)₂, with NH₂ or F on the centre, in which what changes is the number of F groups on the centre", "SiF₃ bound to N, in which what changes is the group that leaves", "SiF₃ bound to SiH₃ through a bridge, in which what changes is the bridge", "SiF₃–N(SiH₃)₂ with each etchant"], "structures_ang": {"the separate cluster": ["F -1.927 -1.935 0.408", "Si -1.650 -0.385 0.175", "F -2.467 0.034 -1.125", "F -2.358 0.335 1.406", "N -0.030 0.000 -0.006", "Si 1.137 -0.373 1.275", "Si 0.601 0.782 -1.466", "H 1.771 0.876 1.752", "H 2.174 -1.291 0.753", "H 0.373 -1.018 2.368", "H 2.046 0.982 -1.212", "H 0.401 -0.089 -2.646", "H -0.073 2.082 -1.682"], "the reactants' complex": ["F -1.411 -0.804 1.442", "Si 0.082 -1.303 1.107", "F 0.826 -1.226 2.507", "F -0.053 -2.839 0.732", "N 0.804 -0.438 -0.127", "Si 1.319 -1.202 -1.648", "Si 1.099 1.307 0.028", "O -2.894 1.305 0.502", "H 0.160 -1.832 -2.316", "H 2.363 -2.215 -1.382", "H 1.862 -0.098 -2.471", "H 2.549 1.578 -0.077", "H 0.371 2.025 -1.041", "H 0.584 1.700 1.360", "H -2.398 0.528 0.864", "H -2.594 2.112 0.972", "H -2.667 1.403 -0.448"], "saddle 1": ["F -1.191 2.229 -0.124", "Si -1.127 0.808 -0.792", "F -2.502 0.053 -0.747", "F -0.766 1.018 -2.316", "N 0.200 -0.151 -0.120", "Si 0.616 -1.733 -1.048", "Si 1.772 0.815 0.265", "O -1.537 0.170 1.902", "H 1.630 -1.313 -2.030", "H -0.654 -2.162 -1.659", "H 1.124 -2.633 -0.002", "H 2.789 -0.239 0.429", "H 1.975 1.660 -0.924", "H 1.464 1.561 1.495", "H -2.263 -0.405 2.191", "H -1.336 0.744 2.659", "H -0.192 -0.422 0.821"], "intermediate 1": ["F 1.792 -1.074 -0.088", "Si 0.660 -0.325 -0.940", "F 1.057 1.049 -1.659", "F -0.727 -1.099 -1.162", "N -0.027 0.587 0.566", "Si -1.688 1.345 0.278", "Si 0.001 -0.388 2.137", "O 1.245 -1.167 -2.498", "H -1.744 2.520 1.167", "H -1.752 1.704 -1.150", "H -2.661 0.303 0.652", "H -0.964 0.290 3.025", "H -0.441 -1.746 1.774", "H 1.377 -0.327 2.654", "H 0.620 1.379 0.723", "H 1.144 -2.134 -2.597", "H 2.108 -0.918 -2.883"], "saddle 2": ["F 3.193 -1.703 0.764", "Si 1.905 -0.919 0.344", "F 1.730 0.324 1.270", "F 1.975 -0.553 -1.171", "N -0.893 0.215 -0.242", "Si -0.627 0.992 -1.802", "Si -1.270 1.178 1.187", "O 0.705 -2.079 0.613", "H -0.380 -0.057 -2.815", "H 0.539 1.893 -1.666", "H -1.804 1.799 -2.219", "H -1.028 0.369 2.403", "H -2.687 1.623 1.179", "H -0.384 2.363 1.158", "H 0.857 -2.984 0.977", "H -1.587 -0.536 -0.358", "H -0.241 -1.924 0.378"], "the products' complex": ["F 2.223 0.334 1.352", "Si 2.479 -1.082 0.699", "F 3.030 -2.050 1.823", "F 3.632 -0.925 -0.373", "N -1.346 0.034 -0.194", "Si -0.585 0.643 -1.767", "Si -1.766 1.273 1.111", "O 1.087 -1.563 0.072", "H 0.712 1.208 -1.360", "H -1.522 1.663 -2.271", "H -0.472 -0.535 -2.644", "H -0.511 2.010 1.342", "H -2.214 0.490 2.276", "H -2.826 2.105 0.515", "H 0.958 -2.426 -0.357", "H -2.196 -0.512 -0.417", "H -0.684 -0.668 0.192"]}, "run_times": ["search by a learned potential (OrbMol-v2) plus a model of solvation, 2 runs (13 to 17 atoms): 105 to 1,080 s each on 16 vCPUs (AMD EPYC).", "convergence of saddles, with the descents to their ends, by B3LYP-D4 in C-PCM water, in PySCF, 2 runs (17 atoms): 255 to 433 s each on 8 vCPUs (AMD EPYC).", "relaxation of the lowest candidates by B3LYP-D4 in C-PCM water, in PySCF, 4 runs (17 atoms): 45 to 303 s each on 8 vCPUs (AMD EPYC, Intel Xeon).", "vibrations by B3LYP-D4 in C-PCM water, in PySCF, 6 runs (13 to 17 atoms): 154 to 227 s each on 16 vCPUs (AMD EPYC, Intel Xeon).", "def2-TZVPD single points in PySCF, in four functionals in SMD water, and in ωB97M-V also in C-PCM and a vacuum, 11 runs (3 to 17 atoms): 18 to 318 s each on 4 vCPUs (AMD EPYC, Intel Xeon).", "relaxation of the lowest candidates by B3LYP-D4 in C-PCM water, in PySCF, 5 runs (3 to 13 atoms): 15 to 225 s each on 4 vCPUs (AMD EPYC).", "search by a learned potential (OrbMol-v2) plus a model of solvation, 4 runs (3 to 10 atoms): 10 to 133 s each on 4 vCPUs (AMD EPYC).", "vibrations by B3LYP-D4 in C-PCM water, in PySCF, 4 runs (3 to 10 atoms): 7 to 86 s each on 4 vCPUs (AMD EPYC, Intel Xeon)."]}